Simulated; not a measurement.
{"title": "SiH₂Cl₂(g) → SiHCl₂* + H*, at the two atoms of one dimer (bare Ge and bare Ge) on Ge₀.₈₇₅Sn₀.₁₂₅(001)-2×1, strained to the lattice of Ge (−1.9%)", "sort": "dissociative adsorption", "process": "epitaxy on Ge₀.₈₇₅Sn₀.₁₂₅ from the vapour, or its doping, pretreatment or contamination", "equation": "SiH₂Cl₂(g) → SiHCl₂* + H*", "surface": "Ge₀.₈₇₅Sn₀.₁₂₅(001)-2×1, strained to the lattice of Ge (−1.9%): rows of dimers, eight to a cell. It is clean. The site is the two atoms of one dimer (Ge and Ge), which are bare. In the equation, * marks a group on the surface.", "molecules": ["dichlorosilane"], "series": [{"series": "dissociative adsorption, as the crystal changes (reaction: SiH₂Cl₂(g) → SiHCl₂* + H*; face: (001)-2×1; cover of the other sites: none; strain: that of growth on Ge; at the two atoms of one dimer (bare Ge and bare Ge))", "what_changes": "the crystal", "here": "Ge₀.₈₇₅Sn₀.₁₂₅"}, {"series": "dissociative adsorption, as the reaction changes (crystal: Ge₀.₈₇₅Sn₀.₁₂₅; face: (001)-2×1; cover of the other sites: none; strain: that of growth on Ge; at the two atoms of one dimer (bare Ge and bare Ge))", "what_changes": "the reaction", "here": "SiH₂Cl₂(g) → SiHCl₂* + H*"}], "method": {"slab": "The slab has 7 atomic layers, and was built, before its strain, at the weighted mean of the r²SCAN+rVV10 lattice constants of Ge and Sn. Its atoms are in one fixed random arrangement, apart from the site's, and other arrangements would give other values. Its lowest two layers are held, as is the underside's ending of H. The top's reconstruction and cover were chosen, and weren't tested against others. For this record DFT relaxed all but the 64 held atoms of the slab's 144 (Sn₁₃Ge₉₉H₃₂), in a periodic cell of 16.00 by 16.00 Å at 90° (2.56 nm²) that is 27.5 Å high.", "dft": "Plane-wave PAW DFT in our DFT code, with a cutoff of 510 eV (around which the plane waves fade out), the single k-point (0.25, 0.25), Gaussian smearing of 0.02 eV and a dipole correction. Each gas is one molecule in a box, at the same cutoff. Structures were converged on r²SCAN+rVV10's own forces, to 0.03 eV/Å unless a doubt says otherwise, by our optimiser, in which a learned potential only chooses the next point. Each energy is then a single point with a search for lower electronic states, magnetic ones included. The values in HSE06-D3(BJ), rev-vdW-DF2 and RPBE are such single points on r²SCAN+rVV10's structures, and not those methods' own minima or saddles. RPBE has no dispersion term, so can put a state that dispersion binds, as it does a large adsorbed molecule, far too high.", "search": "Paths were searched with the potential PET-MAD (PET-MAD-S 1.6, learned from r²SCAN without spin), with D3(BJ) added. From 2 choices of reacting atoms it relaxed 212 poses with the bonds half made, tried to climb from 30 of them to saddles, and drove the bonds from 20 other starts, and found 17 paths, repeats included. Some of those tries were on this slab with its other bare atoms of group IV capped by H, since the potential can let them catch the fragments. A saddle from there was only a first guess on the bare slab. 3 of the lowest paths were then tried in DFT. The record gives one that runs downhill from the gas if there is one, and otherwise the lowest, preferring those without side reactions. Each saddle has a negative curvature in DFT, and was followed down on both sides. A lower path, or another reaction altogether, may exist. Any barrier between the gas and the path's start wasn't searched for in DFT.", "zero_point_terms": "They are harmonic, from the vibrations of 11 atoms at and around the reacting bonds, with all the others held. Each is for r²SCAN+rVV10's own states, and needn't suit a method whose value is between others.", "warnings": "The optimiser's points go through the program's interface for dynamics, which can warn of a trajectory's energy whenever the search jumps to an unrelated structure. A real change of electronic state at a given structure shows against its single point, and is then listed as a doubt."}, "known_errors": ["This sort of step missed our check against measurements. Against 3 measured activation energies of hydrides' and HCl's sticking on Si(001) and Ge(001), with zero-point terms added and the lowest of our mechanisms for each, r²SCAN+rVV10 was off by 0.33 eV on average (98% of their mean size), and too low in each. On the same structures the error was 0.26 eV (77%) in HSE06-D3(BJ), 0.21 eV (62%) in rev-vdW-DF2, 0.19 eV (57%) in RPBE. An apparent activation energy of sticking is only a rough measure of the saddle's energy from the gas.", "In 94 random steps of this kind, a second search with two to four times the tries found a path more than 0.1 eV lower, or one with no barrier, in 6, where barriers averaged 1.0 eV. Six slower ones hadn't ended, and neither search can find a mechanism that wasn't among its routes.", "On our structures, mostly of non-metals, VASP's single points repeated 133 of r²SCAN+rVV10's barriers to 0.008 eV on average (1% of their mean size), and 159 reaction energies to 0.012 eV (1%). A finer k-mesh moved such values by under 0.01 eV on average (under 1%), and by 0.17 eV at most.", "Energies are electronic ones, extrapolated to no smearing, with no zero-point, thermal or entropy terms and no spin–orbit coupling. They hold for this slab and coverage, and the slab's size wasn't varied for this case."], "reacting_bonds": {"site_and_mechanism": "SiHCl₂ goes to a surface Ge atom and H to the other", "bonds_to_form": ["Si145–Ge12", "H148–Ge11"], "bonds_to_break": ["Si145–H148"]}, "outcome": "One saddle was found on the path.", "values": [{"quantity": "barrier", "definition": "The energy of the saddle less that of the adsorbed complex. The path itself starts 0.06 eV above the latter, and no barrier between those two was calculated.", "eV": {"r²SCAN+rVV10": 0.48, "HSE06-D3(BJ)": 0.61, "rev-vdW-DF2": 0.59, "RPBE": 0.52}, "agreement": "The slab's 3 methods with dispersion span 0.13 eV, or 27% of r²SCAN+rVV10's value.", "zero_point_term_to_add_eV": {"r²SCAN+rVV10": -0.04}}, {"quantity": "saddle's energy from the gas", "definition": "The energy of the saddle less that of the reactants apart. It's negative where the saddle lies below the gas's level.", "eV": {"r²SCAN+rVV10": 0.07, "HSE06-D3(BJ)": 0.02, "rev-vdW-DF2": 0.25, "RPBE": 0.77}, "agreement": "The slab's 3 methods with dispersion agree on the sign, and span 0.23 eV. RPBE, without dispersion, has the same sign as r²SCAN+rVV10.", "zero_point_term_to_add_eV": {"r²SCAN+rVV10": -0.04}}, {"quantity": "reverse barrier", "definition": "The energy of the saddle less that of the path's end.", "eV": {"r²SCAN+rVV10": 1.72, "HSE06-D3(BJ)": 1.78, "rev-vdW-DF2": 1.53, "RPBE": 1.55}, "agreement": "The slab's 3 methods with dispersion span 0.25 eV, or 15% of r²SCAN+rVV10's value.", "zero_point_term_to_add_eV": {"r²SCAN+rVV10": -0.04}}, {"quantity": "largest rise", "definition": "Each method's own largest rise from one state to a later one, between the reactants and the products, among the states that it calculated. In r²SCAN+rVV10 it's from the adsorbed complex to the saddle.", "eV": {"r²SCAN+rVV10": 0.48, "HSE06-D3(BJ)": 0.61, "rev-vdW-DF2": 0.59, "RPBE": 0.77}, "agreement": "The slab's 3 methods with dispersion span 0.13 eV, or 27% of r²SCAN+rVV10's value.", "zero_point_term_to_add_eV": {"r²SCAN+rVV10": -0.04}}, {"quantity": "adsorption energy", "definition": "The energy of the adsorbed complex less that of the reactants apart. It's negative where the gas binds, before it reacts. Only places near the reacting sites were searched.", "eV": {"r²SCAN+rVV10": -0.41, "HSE06-D3(BJ)": -0.58, "rev-vdW-DF2": -0.34, "RPBE": 0.25}, "agreement": "The slab's 3 methods with dispersion agree on the sign, and span 0.24 eV, or 59% of r²SCAN+rVV10's value. RPBE, without dispersion, has the opposite sign to r²SCAN+rVV10.", "zero_point_term_to_add_eV": {"r²SCAN+rVV10": 0.0}}, {"quantity": "reaction energy", "definition": "The energy of the path's end less that of the reactants apart. It's negative where the step releases energy. The product is the minimum in which this path ends, and may not be the lowest.", "eV": {"r²SCAN+rVV10": -1.65, "HSE06-D3(BJ)": -1.76, "rev-vdW-DF2": -1.28, "RPBE": -0.78}, "agreement": "The slab's 3 methods with dispersion agree on the sign, and span 0.48 eV, or 29% of r²SCAN+rVV10's value. RPBE, without dispersion, has the same sign as r²SCAN+rVV10.", "zero_point_term_to_add_eV": {"r²SCAN+rVV10": 0.0}}, {"quantity": "reaction energy to the lowest product found", "definition": "The same equation's energy, to the lowest product of a separate search over sites and conformers, which a learned potential proposed and DFT relaxed. No path to that product was calculated. This case's series take this value. Its route or site, before it relaxed: SiHCl₂ goes to a surface Ge atom and H to the other. In it Ge11 is bonded to H148, Ge27, Ge12 and Sn23; Ge12 is bonded to Si145, Ge24, Ge28 and Ge11; Si145 is bonded to H149, Cl147, Cl146 and Ge12; H148 is bonded to Ge11. It's the lower of the two in r²SCAN+rVV10, but in RPBE the product of the plain reaction energy lies lower.", "eV": {"r²SCAN+rVV10": -1.73, "HSE06-D3(BJ)": -1.87, "rev-vdW-DF2": -1.35, "RPBE": -0.73}, "agreement": "The slab's 3 methods with dispersion agree on the sign, and span 0.52 eV, or 30% of r²SCAN+rVV10's value. RPBE, without dispersion, has the same sign as r²SCAN+rVV10."}], "rate_constants": {"about": "log₁₀ of rates in s⁻¹ over one saddle at one site, by harmonic transition-state theory. Each takes its method's energies, and r²SCAN+rVV10's quantum vibrations of the atoms that the zero-point terms cover, with those under 50 cm⁻¹ raised to that. The spread is that of the methods with dispersion. It isn't the whole error, since tunnelling, other paths, anharmonic motion and the other atoms' entropy are left out. None is given where a barrier is too low for the theory, or from a molecule that the method binds by under 3kT. They haven't been checked against measurements, and aren't rates of growth or etching.", "tables": [{"of": "From the gas over the saddle. It's for a free site and an ideal gas at 1 Torr, and holds while adsorbed molecules mostly desorb again. None is given where they would mostly fill the site.", "rates": [{"celsius": 300, "log10_per_second": {"r²SCAN+rVV10": 0.2, "HSE06-D3(BJ)": 0.6, "rev-vdW-DF2": -1.4, "RPBE": -6.0}, "spread_in_decades": 2.0}, {"celsius": 400, "log10_per_second": {"r²SCAN+rVV10": 0.3, "HSE06-D3(BJ)": 0.7, "rev-vdW-DF2": -1.0, "RPBE": -4.9}, "spread_in_decades": 1.7}, {"celsius": 500, "log10_per_second": {"r²SCAN+rVV10": 0.5, "HSE06-D3(BJ)": 0.8, "rev-vdW-DF2": -0.7, "RPBE": -4.1}, "spread_in_decades": 1.5}]}, {"of": "From the adsorbed complex over the saddle. The molecule can desorb instead, so this doesn't rank gases by how readily they react.", "rates": [{"celsius": 300, "log10_per_second": {"r²SCAN+rVV10": 7.9, "HSE06-D3(BJ)": 6.8, "rev-vdW-DF2": 6.9, "RPBE": null}, "spread_in_decades": 1.1}, {"celsius": 400, "log10_per_second": {"r²SCAN+rVV10": 8.4, "HSE06-D3(BJ)": 7.5, "rev-vdW-DF2": 7.6, "RPBE": null}, "spread_in_decades": 0.9}, {"celsius": 500, "log10_per_second": {"r²SCAN+rVV10": 8.9, "HSE06-D3(BJ)": 8.1, "rev-vdW-DF2": 8.2, "RPBE": null}, "spread_in_decades": 0.8}]}, {"of": "Backwards from the path's end over the saddle.", "rates": [{"celsius": 300, "log10_per_second": {"r²SCAN+rVV10": -2.0, "HSE06-D3(BJ)": -2.5, "rev-vdW-DF2": -0.3, "RPBE": -0.5}, "spread_in_decades": 2.2}, {"celsius": 400, "log10_per_second": {"r²SCAN+rVV10": 0.2, "HSE06-D3(BJ)": -0.2, "rev-vdW-DF2": 1.7, "RPBE": 1.5}, "spread_in_decades": 1.9}, {"celsius": 500, "log10_per_second": {"r²SCAN+rVV10": 1.9, "HSE06-D3(BJ)": 1.5, "rev-vdW-DF2": 3.1, "RPBE": 3.0}, "spread_in_decades": 1.6}]}]}, "states": {"about": "All of these are r²SCAN+rVV10's, unless a key names another method. An atom's number is its place in the cell, and a bonded neighbour is any atom within about 1.3 times the sum of the covalent radii, which at a saddle can be a mere contact. Energies count from the surface before the step, with any arriving gas far away. An imaginary wavenumber is from DFT's curvature along a direction that the optimiser's model gave, so its size is a lower limit. Stiff vibrations are the harmonic ones above 1300 cm⁻¹, of the atoms around the reacting bonds alone. Bader's charges are left out where their basins were doubtful, and on a slab with covalent bonds between like atoms, where their signs can mislead. Löwdin's are on another scale, and are too positive by the electrons that their orbitals miss, as their mean shows. A slab's gap and edges are those of the whole thin slab at its k-points, surface states and underside included, so they aren't the material's own. Those points omit Γ, so they can overstate even the slab's gap, and serve only to compare states. Where a molecule has no bound empty level, its LUMO is a state of its box. The dipole is the whole cell's, and is positive where its positive end is on top.", "in_order": [{"state": "the surface before the step", "is": "a minimum", "bonded_neighbours_Å": {"Ge11": "Ge27 2.41, Ge12 2.51, Sn23 2.60", "Ge12": "Ge11 2.51, Ge24 2.52, Ge28 2.54"}, "loewdin_charges_e": {"Ge11": 0.14, "Ge12": -0.07, "mean of all atoms": 0.03}, "gap_eV": {"r²SCAN+rVV10": 0.67, "HSE06-D3(BJ)": 1.02}, "band_edges_from_the_vacuum_eV": {"r²SCAN+rVV10": {"highest_filled": -5.02, "lowest_empty": -4.35}, "HSE06-D3(BJ)": {"highest_filled": -5.11, "lowest_empty": -4.09}}, "dipole_e_Å": 0.01}, {"state": "the arriving gas", "is": "a molecule of SiH₂Cl₂", "lengths_Å": {"Si145–H148": 1.47}, "stiff_vibrations_per_cm": [2268, 2280], "bonded_neighbours_Å": {"Si145": "H148 1.47, H149 1.47, Cl146 2.04, Cl147 2.04", "H148": "Si145 1.47"}, "loewdin_charges_e": {"Si145": 0.97, "H148": -0.08, "mean of all atoms": 0.07}, "homo_lumo_gap_eV": {"r²SCAN+rVV10": 7.38, "HSE06-D3(BJ)": 8.03}}, {"state": "the adsorbed complex", "is": "a minimum off the path, the lowest that was found with the gas whole, which may lie at another site", "energy_eV": -0.41, "lengths_Å": {"Si145–H148": 1.51, "H148–Ge11": 2.13, "Si145–Ge11": 3.29}, "stiff_vibrations_per_cm": [2000, 2263], "bonded_neighbours_Å": {"Ge11": "Ge27 2.43, Ge12 2.54, Sn23 2.62", "Si145": "H149 1.47, H148 1.51, Cl147 2.03, Cl146 2.04", "H148": "Si145 1.51"}, "loewdin_charges_e": {"Ge11": 0.11, "Si145": 0.96, "H148": -0.09, "mean of all atoms": 0.03}, "gap_eV": {"r²SCAN+rVV10": 0.67, "HSE06-D3(BJ)": 1.02}, "dipole_e_Å": 0.03}, {"state": "the path's start", "is": "a minimum", "energy_eV": -0.35, "lengths_Å": {"Si145–Ge12": 3.84, "H148–Ge11": 2.07, "Si145–H148": 1.51}}, {"state": "the saddle", "is": "a saddle", "energy_eV": 0.07, "lengths_Å": {"Si145–Ge12": 2.66, "H148–Ge11": 1.72, "Si145–H148": 1.69}, "angles_deg": {"H148–Si145–Ge12": 79, "Si145–H148–Ge11": 125}, "imaginary_wavenumber_per_cm": 101, "stiff_vibrations_per_cm": [1457, 2194], "bonded_neighbours_Å": {"Ge11": "H148 1.72, Ge27 2.42, Ge12 2.50, Sn23 2.62", "Ge12": "Ge24 2.47, Ge28 2.48, Ge11 2.50, Si145 2.66", "Si145": "H149 1.48, H148 1.69, Cl147 2.06, Cl146 2.10, Ge12 2.66", "H148": "Si145 1.69, Ge11 1.72"}, "loewdin_charges_e": {"Ge11": 0.09, "Ge12": -0.11, "Si145": 0.89, "H148": -0.07, "mean of all atoms": 0.03}, "gap_eV": {"r²SCAN+rVV10": 0.7, "HSE06-D3(BJ)": 1.05}, "dipole_e_Å": -0.3}, {"state": "the path's end", "is": "a minimum", "energy_eV": -1.65, "lengths_Å": {"Si145–Ge12": 2.36, "H148–Ge11": 1.54, "Si145–H148": 3.93}, "stiff_vibrations_per_cm": [2053, 2209], "bonded_neighbours_Å": {"Ge11": "H148 1.54, Ge27 2.43, Ge12 2.49, Sn23 2.62", "Ge12": "Si145 2.36, Ge24 2.45, Ge28 2.46, Ge11 2.49", "Si145": "H149 1.48, Cl147 2.05, Cl146 2.06, Ge12 2.36", "H148": "Ge11 1.54"}, "loewdin_charges_e": {"Ge11": 0.03, "Ge12": -0.03, "Si145": 0.82, "H148": -0.01, "mean of all atoms": 0.03}, "gap_eV": {"r²SCAN+rVV10": 0.68, "HSE06-D3(BJ)": 1.03}, "dipole_e_Å": -0.15}]}, "structures": {"about": "Positions in Å of the reacting groups and the atoms that hold them, with the vacuum along +z. The slab is periodic in its plane, so two bonded atoms may be printed a cell apart. The minima and saddles are r²SCAN+rVV10's.", "the path's start": "Ge11 9.09 8.19 15.47; Ge12 11.52 8.13 16.22; Sn23 8.01 5.93 14.70; Ge24 11.87 6.12 14.73; Ge27 8.29 10.23 14.46; Ge28 12.01 9.94 14.51; Si145 8.67 8.86 18.68; Cl146 7.13 9.67 19.73; Cl147 9.03 6.95 19.28; H148 8.21 8.77 17.25; H149 9.88 9.69 18.81", "the saddle": "Ge11 8.95 8.20 15.52; Ge12 11.41 8.11 15.96; Sn23 8.02 5.91 14.67; Ge24 11.88 6.03 14.70; Ge27 8.27 10.28 14.49; Ge28 12.01 10.00 14.48; Si145 10.16 8.43 18.29; Cl146 8.67 8.99 19.66; Cl147 10.59 6.49 18.84; H148 8.85 8.40 17.23; H149 11.15 9.47 18.65", "the path's end": "Ge11 8.80 8.26 15.84; Ge12 11.28 8.11 15.74; Sn23 8.06 6.02 14.69; Ge24 11.87 6.00 14.64; Ge27 8.29 10.23 14.52; Ge28 11.98 10.06 14.42; Si145 12.31 8.30 17.86; Cl146 11.91 10.18 18.61; Cl147 11.54 6.88 19.12; H148 8.41 8.41 17.33; H149 13.78 8.14 17.85"}, "run_times": ["relaxations with the learned potential PET-MAD and D3(BJ) (144 atoms): 93 s on 8 vCPUs (AMD EPYC).", "r²SCAN+rVV10 relaxation in our DFT code, with the learned potential PET-MAD choosing the steps, 9 runs (144 to 149 atoms): 122 to 544 s each on 16 vCPUs (AMD EPYC, Intel Xeon).", "r²SCAN+rVV10 single point in our DFT code, with a search for lower electronic states, 12 runs (144 to 149 atoms): 251 to 760 s each on 16 vCPUs (AMD EPYC, Intel Xeon).", "search for the step's paths with the learned potential PET-MAD and D3(BJ), 2 runs (149 to 163 atoms): 1,822 to 4,533 s each on 16 vCPUs (AMD EPYC).", "r²SCAN+rVV10 relaxation of a molecule in our DFT code, with the learned potential PET-MAD choosing the steps (5 atoms): 17 s on 8 vCPUs (AMD EPYC).", "r²SCAN+rVV10 single point of a molecule in our DFT code, with a search for lower electronic states (5 atoms): 21 s on 8 vCPUs (AMD EPYC).", "r²SCAN+rVV10 search for saddles and their ends in our DFT code, with the learned potential PET-MAD choosing the steps (149 atoms): 3,377 s on 16 vCPUs (AMD EPYC).", "search for the lowest product with the learned potential PET-MAD and D3(BJ) (149 atoms): 423 s on 16 vCPUs (AMD EPYC).", "rev-vdW-DF2 single point in our DFT code, with a search for lower electronic states, 2 runs (144 to 149 atoms): 184 to 497 s each on 16 vCPUs (AMD EPYC).", "RPBE single point in our DFT code, with a search for lower electronic states, 2 runs (144 to 149 atoms): 203 to 224 s each on 16 vCPUs (AMD EPYC).", "HSE06-D3(BJ) single point in our DFT code, with a search for lower electronic states (149 atoms): 46 s on one H100.", "rev-vdW-DF2 single point of a molecule in our DFT code, with a search for lower electronic states (5 atoms): 11 s on 8 vCPUs (AMD EPYC).", "RPBE single point of a molecule in our DFT code, with a search for lower electronic states (5 atoms): 7 s on 8 vCPUs (AMD EPYC).", "HSE06-D3(BJ) single point of a molecule in our DFT code, with a search for lower electronic states (5 atoms): 16 s on 8 vCPUs (AMD EPYC).", "HSE06-D3(BJ) single point in our DFT code, with a search for lower electronic states (144 atoms): 37 s on one H200.", "rev-vdW-DF2 single points on 3 structures in our DFT code, with a search for lower electronic states (149 atoms): 1,777 s on 16 vCPUs (Intel Xeon).", "RPBE single points on 3 structures in our DFT code, with a search for lower electronic states (149 atoms): 458 s on 16 vCPUs (AMD EPYC).", "HSE06-D3(BJ) single points on 3 structures in our DFT code, with a search for lower electronic states (149 atoms): 119 s on one H200.", "r²SCAN+rVV10 force constants by finite differences in our DFT code, 4 runs (144 to 149 atoms): 1,141 to 2,863 s each on 16 vCPUs (AMD EPYC).", "r²SCAN+rVV10 force constants by finite differences in our DFT code (5 atoms): 58 s on 8 vCPUs (AMD EPYC)."]}